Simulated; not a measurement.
{"material": "amorphous Mo₅₄B₄₀P₆", "nominal_atomic_percent": {"B": 40.0, "Mo": 54.0, "P": 6.0}, "how_its_cells_were_made": "The learned potential PET-MAD-S 1.6 cooled 6 melts of about 100 atoms (starting temperature 3500 to 3900 K) at 95 to 110 K/ps, with its pressure corrected to DFT's, to 45% of their starting temperature, and then to 300 K in a few ps. VASP, in r²SCAN at one k-point, without spin, then relaxed each glass's atoms and volume at 0 K. So fast a quench leaves more disorder than a real glass has, and the composition may really crystallise or unmix.", "cell": "Number 3 of 6. One cell's values scatter about the glass's.", "atoms_in_the_cell": {"B": 40, "Mo": 54, "P": 6}, "structure": {"method": "A learned potential's quench, relaxed in r²SCAN by VASP.", "cubic_cell_side_angstrom": 10.532, "positions_angstrom": {"B": [[0.79, 10.02, 10.47], [3.18, 3.45, 5.62], [6.71, 5.36, 4.79], [3.45, 9.15, 8.53], [7.51, 3.72, 4.96], [8.41, 4.25, 1.69], [10.52, 4.5, 4.43], [9.49, 8.77, 3.92], [1.22, 6.93, 1.12], [4.01, 0.31, 1.73], [3.69, 5.02, 6.21], [2.01, 7.0, 10.12], [6.92, 0.06, 0.41], [9.75, 5.66, 5.57], [0.7, 2.85, 7.51], [5.98, 5.28, 1.04], [0.38, 6.51, 9.44], [3.78, 7.45, 2.24], [1.76, 7.24, 6.43], [7.73, 9.16, 0.5], [2.68, 0.64, 4.81], [1.91, 7.47, 2.62], [0.86, 8.77, 6.3], [5.76, 0.62, 7.9], [7.55, 5.78, 1.63], [5.35, 2.57, 7.81], [10.51, 10.39, 8.95], [4.48, 1.64, 8.95], [8.96, 2.7, 9.89], [1.91, 2.59, 6.3], [6.61, 3.66, 8.01], [6.64, 8.77, 3.85], [4.52, 9.98, 7.62], [4.83, 5.1, 4.23], [8.25, 3.34, 8.16], [9.02, 6.32, 9.24], [3.26, 7.74, 9.27], [7.89, 2.75, 0.92], [5.89, 3.44, 0.7], [6.46, 2.05, 4.14]], "Mo": [[5.1, 5.21, 8.12], [0.22, 8.95, 1.99], [8.69, 5.37, 3.6], [1.76, 0.84, 1.6], [10.22, 4.43, 8.71], [0.62, 10.18, 4.47], [2.7, 8.82, 0.67], [9.5, 3.42, 6.03], [5.36, 6.66, 5.98], [8.09, 10.46, 3.98], [9.34, 9.45, 6.76], [1.33, 8.6, 8.51], [1.39, 4.89, 6.09], [5.62, 9.19, 1.82], [2.57, 5.98, 8.17], [9.09, 0.58, 0.42], [1.14, 5.34, 2.81], [5.09, 0.23, 4.15], [2.59, 0.46, 9.2], [6.74, 1.92, 9.55], [4.47, 6.76, 0.23], [3.99, 1.36, 6.52], [0.77, 2.14, 9.77], [7.81, 5.25, 6.92], [8.03, 7.48, 5.06], [4.0, 2.44, 3.64], [6.14, 1.47, 1.85], [1.72, 4.85, 0.1], [1.09, 2.47, 4.2], [5.26, 7.91, 8.3], [10.12, 6.94, 7.3], [8.27, 7.91, 2.26], [2.87, 9.36, 3.26], [7.01, 7.16, 10.33], [3.16, 6.59, 4.32], [7.53, 9.86, 8.83], [10.27, 3.19, 1.32], [3.87, 2.32, 0.51], [6.21, 9.51, 6.16], [2.84, 3.2, 8.25], [7.6, 4.58, 10.02], [3.07, 9.18, 6.09], [8.59, 2.54, 3.33], [9.37, 1.49, 8.05], [6.36, 3.99, 2.93], [3.91, 4.96, 2.11], [7.12, 1.56, 6.39], [4.99, 10.23, 9.99], [5.94, 6.7, 2.98], [9.58, 8.43, 9.98], [1.21, 0.63, 6.94], [9.68, 6.0, 0.89], [5.45, 3.64, 5.78], [0.44, 7.33, 4.57]], "P": [[9.5, 1.11, 5.52], [7.6, 7.77, 7.46], [4.76, 8.38, 4.4], [10.15, 0.91, 2.64], [4.02, 4.47, 10.06], [2.15, 3.23, 2.13]]}}, "density": {"method": "The volume that VASP's r²SCAN gave after the learned potential's quench.", "known_error": "Against 31 measured amorphous metals it was 3% high on average, and its root-mean-square error in a change was 9%.", "g_per_cm3": 8.24}, "resistivity": {"method": "Calculated by the Kubo–Greenwood formula, in r²SCAN without spin, by our plane-wave PAW DFT code, at 500 eV on a shifted 3×3×3 mesh. The formula's delta function is broadened to a half-width of 0.1 eV at 1/e of its height. The conductivity is averaged over the axes. The structure is VASP's relaxed one, with no thermal motion, so the temperature enters only by the Fermi function. Spin–orbit coupling, localisation beyond the cell, and a real sample's impurities, voids and surfaces are left out.", "known_error": "It narrowly missed our bar on 93 measured amorphous metals with under 40% of Mn, Fe and Co. It was about 10% low on average, and the root-mean-square error of the logarithm was 26% (32% among films), against 53% for one constant. By a split made afterwards, the 71 that are based on transition metals give 21% against 28%, with 83% of clearly different pairs in the right order, where our bar is 85%. All ten that measure over 300 µΩ cm came out at 0.4 to 0.7 of that. Only one of the 93 held nitrogen, and none was a boride or phosphide of an early transition metal.", "cautions": ["Some of these results are doubtful; see the notes after them."], "at_300_k_microohm_cm": 151.0, "at_other_broadenings_microohm_cm": {"0.05 eV": 160.0, "0.2 eV": 143.0, "0.4 eV": 140.0}, "notes_on_the_results": {"cautions": ["In this cell, the program found no broadening at which the conductivity is level at 300 K.", "Among the checked alloys that were calculated at 100 to 200 µΩ cm, one constant did as well as this method (22%), so a small difference from another such alloy may not be real."]}}, "density_of_states": {"method": "Our sums over the same levels, in r²SCAN without spin, by our plane-wave PAW DFT code, each broadened by exp(−x²/s²) with s = 0.15 eV, and counting both spins.", "known_error": "It wasn't checked against measurements. A measured Sommerfeld coefficient is larger than the bare one, by the electrons' coupling to vibrations and spins.", "at_the_fermi_level_per_ev_and_atom": 0.47}, "run_times": ["r²SCAN ground state and Kubo–Greenwood sums in our DFT code (100 atoms): 105 s on 16 vCPUs (AMD EPYC)."]}